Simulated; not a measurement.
{"series": "Ions by the loss of Cl from SiClX3, in the gas", "what_changes": "the ligand X", "about": "These values are gathered from the members' own records, and the series may have further members that aren't given here. A pair of members is compared in the methods that have both. The methods disagree on it if two put it in opposite orders, each by more than any stated margin, and it's otherwise too close to tell if one is within that margin. Signs are counted likewise. A percentage is null where the mean size is within the margin. Agreement between methods doesn't show that they're right.", "quantities": [{"quantity": "the threshold at 0 K of dissociative attachment, with the electron on what is lost, in eV", "methods_and_checks": ["A threshold is the least energy that an electron has to bring for the parts at rest, with no barrier or resonance calculated, and a negative one means that the step gives out energy. Single points in PySCF, in a triple-zeta basis with diffuse functions (quadruple zeta for CCSD(T)), on ωB97X-D3(BJ) structures, with a shared spin–orbit shift and, unless the value is vertical, zero-point energy. A member may never have been made. Each ion has the lowest form that any start reached. Other isomers weren't searched for, and may lie lower. Thresholds of attachment aren't checked against measurements."], "members": [{"member": "e⁻ + SiH3Cl → SiH3 + Cl⁻ (X = H)", "ωB97M-V": 1.11, "PBE0-D3(BJ)": 1.02, "r²SCAN-D4": 0.95, "B2GP-PLYP-D3(BJ)": 1.07, "CCSD(T)": 1.08}, {"member": "e⁻ + SiMe3Cl → SiMe3 + Cl⁻ (X = Me)", "ωB97M-V": 1.57, "PBE0-D3(BJ)": 1.43, "r²SCAN-D4": 1.37, "B2GP-PLYP-D3(BJ)": 1.49, "CCSD(T)": 1.51}, {"member": "e⁻ + SiEt3Cl → SiEt3 + Cl⁻ (X = Et)", "ωB97M-V": 1.6, "PBE0-D3(BJ)": 1.46, "r²SCAN-D4": 1.4, "B2GP-PLYP-D3(BJ)": 1.52, "CCSD(T)": 1.54}, {"member": "e⁻ + SiF3Cl → SiF3 + Cl⁻ (X = F)", "ωB97M-V": 1.52, "PBE0-D3(BJ)": 1.39, "r²SCAN-D4": 1.36, "B2GP-PLYP-D3(BJ)": 1.43, "CCSD(T)": 1.53}, {"member": "e⁻ + SiClBr3 → SiBr3 + Cl⁻ (X = Br)", "ωB97M-V": 0.98, "PBE0-D3(BJ)": 0.86, "r²SCAN-D4": 0.78, "B2GP-PLYP-D3(BJ)": 0.91, "CCSD(T)": 0.97}, {"member": "e⁻ + SiClI3 → SiI3 + Cl⁻ (X = I)", "ωB97M-V": 0.77, "PBE0-D3(BJ)": 0.66, "r²SCAN-D4": 0.57, "B2GP-PLYP-D3(BJ)": 0.7, "CCSD(T)": 0.73}, {"member": "e⁻ + SiCl(NH2)3 → Si(NH2)3 + Cl⁻ (X = NH2, amido)", "ωB97M-V": 1.62, "PBE0-D3(BJ)": 1.47, "r²SCAN-D4": 1.41, "B2GP-PLYP-D3(BJ)": 1.54, "CCSD(T)": 1.6}, {"member": "e⁻ + SiCl(NMe2)3 → Si(NMe2)3 + Cl⁻ (X = NMe2, dimethylamido)", "ωB97M-V": 1.63, "PBE0-D3(BJ)": 1.47, "r²SCAN-D4": 1.37, "B2GP-PLYP-D3(BJ)": 1.55}, {"member": "e⁻ + SiCl(OH)3 → Si(OH)3 + Cl⁻ (X = OH, hydroxo)", "ωB97M-V": 1.57, "PBE0-D3(BJ)": 1.44, "r²SCAN-D4": 1.38, "B2GP-PLYP-D3(BJ)": 1.49, "CCSD(T)": 1.57}, {"member": "e⁻ + SiCl(OMe)3 → Si(OMe)3 + Cl⁻ (X = OMe, methoxo)", "ωB97M-V": 1.68, "PBE0-D3(BJ)": 1.53, "r²SCAN-D4": 1.46, "B2GP-PLYP-D3(BJ)": 1.6, "CCSD(T)": 1.66}], "agreement": {"margin": 0.05, "all methods": {"on_each_member's_sign": {"agree": 10, "disagree": 0}, "on_each_pair's_order": {"agree": 28, "disagree": 0, "too_close_to_tell": 17}}, "PBE0-D3(BJ) against ωB97M-V": {"on_each_member's_sign": {"agree": 10, "disagree": 0}, "on_each_pair's_order": {"agree": 32, "disagree": 0, "too_close_to_tell": 13}, "mean_difference": -0.132, "mean_absolute_difference_as_percent_of_the_mean_size": 9.4, "mean_absolute_difference_in_changes_between_members_as_percent_of_their_mean_size": 7.1}, "r²SCAN-D4 against ωB97M-V": {"on_each_member's_sign": {"agree": 10, "disagree": 0}, "on_each_pair's_order": {"agree": 28, "disagree": 0, "too_close_to_tell": 17}, "mean_difference": -0.2, "mean_absolute_difference_as_percent_of_the_mean_size": 14.2, "mean_absolute_difference_in_changes_between_members_as_percent_of_their_mean_size": 9.1}, "B2GP-PLYP-D3(BJ) against ωB97M-V": {"on_each_member's_sign": {"agree": 10, "disagree": 0}, "on_each_pair's_order": {"agree": 34, "disagree": 0, "too_close_to_tell": 11}, "mean_difference": -0.075, "mean_absolute_difference_as_percent_of_the_mean_size": 5.3, "mean_absolute_difference_in_changes_between_members_as_percent_of_their_mean_size": 3.7}, "CCSD(T) against ωB97M-V": {"on_each_member's_sign": {"agree": 9, "disagree": 0}, "on_each_pair's_order": {"agree": 27, "disagree": 0, "too_close_to_tell": 9}, "mean_difference": -0.0256, "mean_absolute_difference_as_percent_of_the_mean_size": 2.0, "mean_absolute_difference_in_changes_between_members_as_percent_of_their_mean_size": 8.0}}}, {"quantity": "the threshold at 0 K of dissociative ionisation, in eV", "methods_and_checks": ["A threshold is the least energy that an electron has to bring for the parts at rest, with no barrier or resonance calculated, and a negative one means that the step gives out energy. Single points in PySCF, in a triple-zeta basis with diffuse functions (quadruple zeta for CCSD(T)), on ωB97X-D3(BJ) structures, with a shared spin–orbit shift and, unless the value is vertical, zero-point energy. A member may never have been made. Each ion has the lowest form that any start reached. Other isomers weren't searched for, and may lie lower. The check that follows covers only the members that are marked as within it. On 16 measured thresholds of dissociative ionisation (of halomethanes, three hydrides and three carbonyls), ωB97M-V is off by a mean of 0.25 eV (2.1%), which passes the limit of 3% that was set beforehand, as do its trends."], "members": [{"member": "e⁻ + SiH3Cl → SiH3⁺ + Cl + 2 e⁻ (X = H)", "ωB97M-V": 12.67, "PBE0-D3(BJ)": 12.76, "r²SCAN-D4": 12.86, "B2GP-PLYP-D3(BJ)": 12.59, "CCSD(T)": 12.7}, {"member": "e⁻ + SiMe3Cl → SiMe3⁺ + Cl + 2 e⁻ (X = Me)", "ωB97M-V": 11.2, "PBE0-D3(BJ)": 11.18, "r²SCAN-D4": 11.24, "B2GP-PLYP-D3(BJ)": 11.16, "CCSD(T)": 11.29}, {"member": "e⁻ + SiEt3Cl → SiEt3⁺ + Cl + 2 e⁻ (X = Et)", "ωB97M-V": 11.03, "PBE0-D3(BJ)": 10.98, "r²SCAN-D4": 11.04, "B2GP-PLYP-D3(BJ)": 10.98, "CCSD(T)": 11.11}, {"member": "e⁻ + SiF3Cl → SiF3⁺ + Cl + 2 e⁻ (X = F)", "ωB97M-V": 14.11, "PBE0-D3(BJ)": 14.15, "r²SCAN-D4": 14.17, "B2GP-PLYP-D3(BJ)": 14.05, "CCSD(T)": 14.13}, {"member": "e⁻ + SiClBr3 → SiBr3⁺ + Cl + 2 e⁻ (X = Br)", "ωB97M-V": 12.1, "PBE0-D3(BJ)": 12.06, "r²SCAN-D4": 12.06, "B2GP-PLYP-D3(BJ)": 11.99, "CCSD(T)": 12.08}, {"member": "e⁻ + SiClI3 → SiI3⁺ + Cl + 2 e⁻ (X = I)", "ωB97M-V": 11.58, "PBE0-D3(BJ)": 11.47, "r²SCAN-D4": 11.45, "B2GP-PLYP-D3(BJ)": 11.38, "CCSD(T)": 11.46}, {"member": "e⁻ + SiCl(NH2)3 → Si(NH2)3⁺ + Cl + 2 e⁻ (X = NH2, amido)", "ωB97M-V": 10.43, "PBE0-D3(BJ)": 10.42, "r²SCAN-D4": 10.45, "B2GP-PLYP-D3(BJ)": 10.35, "CCSD(T)": 10.47}, {"member": "e⁻ + SiCl(NMe2)3 → Si(NMe2)3⁺ + Cl + 2 e⁻ (X = NMe2, dimethylamido)", "ωB97M-V": 9.99, "PBE0-D3(BJ)": 9.97, "r²SCAN-D4": 9.96, "B2GP-PLYP-D3(BJ)": 9.86}, {"member": "e⁻ + SiCl(OH)3 → Si(OH)3⁺ + Cl + 2 e⁻ (X = OH, hydroxo)", "ωB97M-V": 11.75, "PBE0-D3(BJ)": 11.78, "r²SCAN-D4": 11.81, "B2GP-PLYP-D3(BJ)": 11.68, "CCSD(T)": 11.79}, {"member": "e⁻ + SiCl(OMe)3 → Si(OMe)3⁺ + Cl + 2 e⁻ (X = OMe, methoxo)", "ωB97M-V": 11.21, "PBE0-D3(BJ)": 11.22, "r²SCAN-D4": 11.25, "B2GP-PLYP-D3(BJ)": 11.09, "CCSD(T)": 11.21}], "agreement": {"margin": 0.05, "all methods": {"on_each_member's_sign": {"agree": 10, "disagree": 0}, "on_each_pair's_order": {"agree": 44, "disagree": 0, "too_close_to_tell": 1}}, "PBE0-D3(BJ) against ωB97M-V": {"on_each_member's_sign": {"agree": 10, "disagree": 0}, "on_each_pair's_order": {"agree": 44, "disagree": 0, "too_close_to_tell": 1}, "mean_difference": -0.008, "mean_absolute_difference_as_percent_of_the_mean_size": 0.4, "mean_absolute_difference_in_changes_between_members_as_percent_of_their_mean_size": 4.8}, "r²SCAN-D4 against ωB97M-V": {"on_each_member's_sign": {"agree": 10, "disagree": 0}, "on_each_pair's_order": {"agree": 44, "disagree": 0, "too_close_to_tell": 1}, "mean_difference": 0.022, "mean_absolute_difference_as_percent_of_the_mean_size": 0.5, "mean_absolute_difference_in_changes_between_members_as_percent_of_their_mean_size": 6.9}, "B2GP-PLYP-D3(BJ) against ωB97M-V": {"on_each_member's_sign": {"agree": 10, "disagree": 0}, "on_each_pair's_order": {"agree": 44, "disagree": 0, "too_close_to_tell": 1}, "mean_difference": -0.094, "mean_absolute_difference_as_percent_of_the_mean_size": 0.8, "mean_absolute_difference_in_changes_between_members_as_percent_of_their_mean_size": 4.0}, "CCSD(T) against ωB97M-V": {"on_each_member's_sign": {"agree": 9, "disagree": 0}, "on_each_pair's_order": {"agree": 35, "disagree": 0, "too_close_to_tell": 1}, "mean_difference": 0.0178, "mean_absolute_difference_as_percent_of_the_mean_size": 0.4, "mean_absolute_difference_in_changes_between_members_as_percent_of_their_mean_size": 5.6}}}, {"quantity": "the threshold at 0 K of dissociative attachment, with the electron on what remains, in eV", "methods_and_checks": ["A threshold is the least energy that an electron has to bring for the parts at rest, with no barrier or resonance calculated, and a negative one means that the step gives out energy. Single points in PySCF, in a triple-zeta basis with diffuse functions (quadruple zeta for CCSD(T)), on ωB97X-D3(BJ) structures, with a shared spin–orbit shift and, unless the value is vertical, zero-point energy. A member may never have been made. Each ion has the lowest form that any start reached. Other isomers weren't searched for, and may lie lower. Thresholds of attachment aren't checked against measurements."], "members": [{"member": "e⁻ + SiH3Cl → SiH3⁻ + Cl (X = H)", "ωB97M-V": 3.25, "PBE0-D3(BJ)": 3.23, "r²SCAN-D4": 3.25, "B2GP-PLYP-D3(BJ)": 3.33, "CCSD(T)": 3.23}, {"member": "e⁻ + SiMe3Cl → SiMe3⁻ + Cl (X = Me)", "ωB97M-V": 4.23, "PBE0-D3(BJ)": 4.23, "r²SCAN-D4": 4.26, "B2GP-PLYP-D3(BJ)": 4.22, "CCSD(T)": 4.12}, {"member": "e⁻ + SiEt3Cl → SiEt3⁻ + Cl (X = Et)", "ωB97M-V": 4.13, "PBE0-D3(BJ)": 4.12, "r²SCAN-D4": 4.13, "B2GP-PLYP-D3(BJ)": 4.12, "CCSD(T)": 4.01}, {"member": "e⁻ + SiF3Cl → SiF3⁻ + Cl (X = F)", "ωB97M-V": 2.56, "PBE0-D3(BJ)": 2.62, "r²SCAN-D4": 2.77, "B2GP-PLYP-D3(BJ)": 2.63, "CCSD(T)": 2.67}, {"member": "e⁻ + SiClBr3 → SiBr3⁻ + Cl (X = Br)", "ωB97M-V": 1.35, "PBE0-D3(BJ)": 1.39, "r²SCAN-D4": 1.45, "B2GP-PLYP-D3(BJ)": 1.37, "CCSD(T)": 1.37}, {"member": "e⁻ + SiClI3 → SiI3⁻ + Cl (X = I)", "ωB97M-V": 1.01, "PBE0-D3(BJ)": 1.06, "r²SCAN-D4": 1.1, "B2GP-PLYP-D3(BJ)": 1.05, "CCSD(T)": 1.01}, {"member": "e⁻ + SiCl(NH2)3 → Si(NH2)3⁻ + Cl (X = NH2, amido)", "ωB97M-V": 4.39, "PBE0-D3(BJ)": 4.39, "r²SCAN-D4": 4.43, "B2GP-PLYP-D3(BJ)": 4.39, "CCSD(T)": 4.31}, {"member": "e⁻ + SiCl(NMe2)3 → Si(NMe2)3⁻ + Cl (X = NMe2, dimethylamido)", "ωB97M-V": 4.09, "PBE0-D3(BJ)": 4.09, "r²SCAN-D4": 4.07, "B2GP-PLYP-D3(BJ)": 4.13}, {"member": "e⁻ + SiCl(OH)3 → Si(OH)3⁻ + Cl (X = OH, hydroxo)", "ωB97M-V": 3.72, "PBE0-D3(BJ)": 3.77, "r²SCAN-D4": 3.86, "B2GP-PLYP-D3(BJ)": 3.76, "CCSD(T)": 3.73}, {"member": "e⁻ + SiCl(OMe)3 → Si(OMe)3⁻ + Cl (X = OMe, methoxo)", "ωB97M-V": 3.73, "PBE0-D3(BJ)": 3.75, "r²SCAN-D4": 3.81, "B2GP-PLYP-D3(BJ)": 3.81, "CCSD(T)": 3.75}], "agreement": {"margin": 0.05, "all methods": {"on_each_member's_sign": {"agree": 10, "disagree": 0}, "on_each_pair's_order": {"agree": 43, "disagree": 0, "too_close_to_tell": 2}}, "PBE0-D3(BJ) against ωB97M-V": {"on_each_member's_sign": {"agree": 10, "disagree": 0}, "on_each_pair's_order": {"agree": 43, "disagree": 0, "too_close_to_tell": 2}, "mean_difference": 0.019, "mean_absolute_difference_as_percent_of_the_mean_size": 0.8, "mean_absolute_difference_in_changes_between_members_as_percent_of_their_mean_size": 2.5}, "r²SCAN-D4 against ωB97M-V": {"on_each_member's_sign": {"agree": 10, "disagree": 0}, "on_each_pair's_order": {"agree": 43, "disagree": 0, "too_close_to_tell": 2}, "mean_difference": 0.067, "mean_absolute_difference_as_percent_of_the_mean_size": 2.2, "mean_absolute_difference_in_changes_between_members_as_percent_of_their_mean_size": 6.2}, "B2GP-PLYP-D3(BJ) against ωB97M-V": {"on_each_member's_sign": {"agree": 10, "disagree": 0}, "on_each_pair's_order": {"agree": 43, "disagree": 0, "too_close_to_tell": 2}, "mean_difference": 0.035, "mean_absolute_difference_as_percent_of_the_mean_size": 1.2, "mean_absolute_difference_in_changes_between_members_as_percent_of_their_mean_size": 3.0}, "CCSD(T) against ωB97M-V": {"on_each_member's_sign": {"agree": 9, "disagree": 0}, "on_each_pair's_order": {"agree": 35, "disagree": 0, "too_close_to_tell": 1}, "mean_difference": -0.0189, "mean_absolute_difference_as_percent_of_the_mean_size": 1.7, "mean_absolute_difference_in_changes_between_members_as_percent_of_their_mean_size": 6.0}}}]}